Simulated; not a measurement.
{"formula": "CaLa2Pd4Ge3", "space_group": "P-4m2", "property": "Bader charges", "method": {"name": "r²SCAN, with Bader's analysis of the density", "program": "our DFT code", "known_error": "In our tests on over 100 crystals, our DFT code's and VASP's mean charges of an element differed by 0.01 e in the median, and by about 0.3 e at most, in perchlorates, where our DFT code's match a calculation with all the electrons."}, "notes": ["Sites are numbered by element in the order of the structure's list, and are given only where an element's atoms differ by 0.05 e or more.", "A Bader charge is not an oxidation state: in a salt it's usually smaller, and in an alloy it also counts how the atoms share the space.", "Our own script averages the atoms' charges, and gives any maximum of the density on a bond between two like atoms of a non-metal or metalloid to those atoms.", "Electrons between the atoms, as in an electride, count as an atom's unless the density has a maximum there."], "structure": {"cell": {"a": 4.349, "c": 10.991}, "sites": [["Ca", "1a", 0, 0, 0], ["La", "2g", 0, 0.5, 0.2734], ["Pd", "1c", 0.5, 0.5, 0.5], ["Pd", "1d", 0, 0, 0.5], ["Pd", "2g", 0, 0.5, 0.846], ["Ge", "1b", 0.5, 0.5, 0], ["Ge", "2g", 0, 0.5, 0.6212]], "relaxed_in": "r²SCAN", "starting_structure": "a calculated one from the Alexandria database"}, "values": {"mean_charges_e": {"Ca": 1.27, "La": 1.57, "Pd": -0.85, "Ge": -0.35}, "charges_of_unlike_sites_e": {"Pd1": -0.63, "Pd2": -0.65, "Pd3": -1.05, "Ge1": -0.76, "Ge2": -0.14}, "mean_basin_volumes_Å3": {"Ca": 12.9, "La": 22.8, "Pd": 22.1, "Ge": 20.3}}, "ground_state": {"method": "r²SCAN", "program": "our DFT code", "energy_above_hull_meV_per_atom": 80, "magnetic_order": "none"}, "run_times": {"this_property": ["Our DFT code, r²SCAN single point with Bader charges (10 atoms, 432 k-points): 51 s on 4 vCPUs (AMD EPYC)."]}}